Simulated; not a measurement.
{"formula": "AgTaO3", "space_group": "P4/mbm", "property": "dielectric response", "method": {"name": "r²SCAN perturbation theory, at 0 K", "program": "dft", "known_error": "In our tests against measurements, in r²SCAN, electronic permittivities over 5, in transition metals' compounds, were typically 16% too high (12 crystals)."}, "notes": ["The indices and the reflectance, at normal incidence, hold well below the gap and above the vibrations, and the polarisability is by Clausius and Mossotti's relation. A single permittivity is a mean over directions, and the single index and the reflectance follow from the mean electronic permittivity. The principal indices are listed lowest first, and the birefringence is their spread.", "Tensors have x along a and y in the plane of a and b, and a Born tensor is that of the atom at its site's listed position, with a row for each direction of the field. An element's sites are numbered in the structure's order.", "The listed frequencies are harmonic, at Γ and transverse, with each degenerate set given once, and a negative one is imaginary. Stability away from Γ wasn't calculated.", "The values leave out spin–orbit coupling.", "The remaining notes are on the crystal's structure and ground state.", "r²SCAN puts Cu's and Ag's filled d levels too high, so such a compound's gap is typically 0.8 to 1.5 eV too narrow, and can close."], "structure": {"cell": {"a": 5.537, "c": 3.964}, "sites": [["Ag", "2c", 0, 0.5, 0.5], ["Ta", "2a", 0, 0, 0], ["O", "2b", 0, 0, 0.5], ["O", "4g", 0.2044, 0.7044, 0]], "relaxed_in": "r²SCAN", "starting_structure": "a calculated one from the Open Quantum Materials Database"}, "values": {"static_permittivity": null, "electronic_permittivity": 5.99, "ionic_permittivity": null, "refractive_index": 2.45, "principal_refractive_indices": [2.443, 2.443, 2.456], "birefringence": 0.013, "reflectance_below_the_gap": 0.176, "electronic_polarisability_Å3_per_formula_unit": 9.06, "static_permittivity_tensor": null, "electronic_permittivity_tensor": [[5.97, 0, 0], [0, 5.97, 0], [0, 0, 6.03]], "born_charges_e": [{"site": "Ag", "mean": 1.46, "tensor": [[1.44, 0.09, 0], [0.09, 1.44, 0], [0, 0, 1.5]]}, {"site": "Ta", "mean": 8.62, "tensor": [[8.57, -0.62, 0], [0.62, 8.57, 0], [0, 0, 8.72]]}, {"site": "O1", "mean": -3.42, "tensor": [[-1.83, 0.16, 0], [-0.16, -1.83, 0], [0, 0, -6.6]]}, {"site": "O2", "mean": -3.33, "tensor": [[-4.09, 2.24, 0], [2.24, -4.09, 0], [0, 0, -1.81]]}], "infrared_active_frequencies_cm-1": [-40, 47, 70, 105, 121, 183, 233, 314, 522, 536], "permittivity_that_each_adds": null, "other_optical_frequencies_cm-1": [33, 82, 215, 227, 292, 436, 492, 620, 887], "highest_polar_longitudinal_frequency_cm-1": 789}, "ground_state": {"method": "r²SCAN", "program": "dft", "energy_above_hull_meV_per_atom": 2, "magnetic_order": "none"}, "notes_on_the_results": {"notes": ["The static permittivity is too unsure to count as a result. A vibration at Γ is imaginary, at 40i cm⁻¹, so in r²SCAN the crystal would distort, unless zero-point motion or heat holds it. The ions' response holds only at a minimum. Moving the atoms along the vibration at 40i cm⁻¹ would lower the space group to Amm2 or Pmc2_1, or further, depending on how its components are combined. From the electrons and the real vibrations alone, the static permittivity would be 84.3 in the plane of a and b and 561 along c, with a mean of 243.", "The lowest optical vibration's kinetic energy is 48% O, 30% Ag and 23% Ta, and the highest one's 100% O.", "By site, the lowest vibration's kinetic energy is 30% Ag, 25% O2, 23% Ta and 22% O1.", "The structure's symmetry forbids piezoelectricity."]}, "run_times": {"this_property": ["r²SCAN DFPT Γ-point phonons, permittivity and Born charges with their ground state (10 atoms, 175 k-points, 175-point k-mesh for the density and further k-points of its own for the field's response): 28 s on 16 vCPUs (AMD EPYC)."]}}